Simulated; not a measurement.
{"formula": "C24H28EuLiN8S4", "space_group": "C2", "property": "magnetic ground state among collinear orders", "method": {"name": "r²SCAN+rVV10", "program": "dft", "known_error": "On compounds whose moments are Eu's in our tests, it told rightly whether a magnet has a net moment or is an antiferromagnet in 40 of 65, gave a net moment to 25 of the 51 antiferromagnets, and gave moments to all 6 that have no magnetic order. Its competing phases and elements may have used any of our builds. Put on one zero, their energies agreed within 0.13 meV per atom in nine of ten, but about one magnetic run in fifty ended in another state."}, "notes": ["The moments are spins alone, and a site's is that within a sphere whose radius is about 0.4 of its atom's shortest bond.", "r²SCAN puts Eu's filled 4f levels too high, which narrows the gap of a compound of divalent Eu or closes it, and its volume can be 5% too small. It also binds trivalent Eu too weakly, by about 0.6 eV for each Eu atom beyond its usual error, in our test against measurement.", "Beside the open 4f shell of trivalent Ce, Eu or Yb, the gap in r²SCAN+rVV10 usually opens at the 4f levels, and was 4 to 8 times too narrow in our tests on five oxides."], "caution": "Some of these results are doubtful; see the notes after them.", "structure": {"cell": {"a": 14.728, "b": 12.798, "c": 10.484, "beta": 133.79}, "sites": [["Li", "2a", 0, 0, 0], ["Eu", "2b", 0, 0.746, 0.5], ["C", "4c", 0.0278, 0.198, 0.1812], ["C", "4c", 0.0644, 0.3018, 0.2293], ["C", "4c", 0.0859, 0.8381, 0.8574], ["C", "4c", 0.0966, 0.5509, 0.8868], ["C", "4c", 0.1016, 0.167, 0.9059], ["C", "4c", 0.1093, 0.6634, 0.9324], ["C", "4c", 0.15, 0.7988, 0.1228], ["C", "4c", 0.1536, 0.6935, 0.0944], ["C", "4c", 0.1842, 0.3302, 0.3069], ["C", "4c", 0.1906, 0.8325, 0.2916], ["C", "4c", 0.2262, 0.1557, 0.3049], ["C", "4c", 0.2258, 0.441, 0.3451], ["N", "4c", 0.0776, 0.7359, 0.8151], ["N", "4c", 0.1063, 0.1248, 0.2115], ["N", "4c", 0.1106, 0.8716, 0.0013], ["N", "4c", 0.234, 0.7564, 0.651], ["H", "4c", 0.0008, 0.3592, 0.7974], ["H", "4c", 0.0248, 0.5397, 0.7441], ["H", "4c", 0.0736, 0.5062, 0.9501], ["H", "4c", 0.1048, 0.1591, 0.8052], ["H", "4c", 0.1302, 0.092, 0.9729], ["H", "4c", 0.1515, 0.9079, 0.2807], ["H", "4c", 0.1581, 0.4916, 0.327], ["H", "4c", 0.1668, 0.7737, 0.3396], ["H", "4c", 0.1695, 0.227, 0.9989], ["H", "4c", 0.182, 0.9499, 0.5208], ["H", "4c", 0.183, 0.6359, 0.1924], ["H", "4c", 0.1854, 0.5204, 0.9356], ["H", "4c", 0.2072, 0.3423, 0.6088], ["H", "4c", 0.2382, 0.4651, 0.2579], ["S", "4c", 0.0613, 0.9262, 0.7121], ["S", "4c", 0.1601, 0.5665, 0.6263]], "relaxed_in": "r²SCAN+rVV10", "starting_structure": "a measured one from the Crystallography Open Database"}, "values": {"magnetic_order": "ferromagnetic", "kind_of_order_is_decided_in_this_method": false, "net_moment_μB_per_formula_unit": 6.0, "magnetisation_T": 0.098, "site_moments_μB": {"Eu": 6.23}, "list_of_orders_from_another_structure_or_filling": [{"order": "parallel spins", "energy_meV_per_magnetic_atom": 0}, {"order": "spins opposed in all of the Eu–Eu pairs at 9.76 Å and none at 9.91 Å", "energy_meV_per_magnetic_atom": 0.1}, {"order": "spins opposed in none of the Eu–Eu pairs at 9.76 Å and all at 9.91 Å", "energy_meV_per_magnetic_atom": 0.1}, {"order": "spins opposed in all of the Eu–Eu pairs at 9.76 Å and all at 9.91 Å", "energy_meV_per_magnetic_atom": 0.1}]}, "ground_state": {"method": "r²SCAN+rVV10", "program": "dft", "energy_above_hull_meV_per_atom": 172}, "notes_on_the_results": {"notes": ["By their coarse meshes of k-points, the list's energies can be several meV off.", "The runs in the list of orders had another structure, spin state or filling of the orbitals than the ground state, so their energies don't measure the coupling of its spins.", "Its volume ends 12% smaller than in the measured structure from which it began, which is beyond the usual error.", "The crystal's relaxation began in space group I-4 with 66 atoms in the primitive cell, and didn't keep that symmetry.", "The crystal's strongest bonds, judged by their lengths, formed separate groups or atoms before its relaxation, and now form a three-dimensional network.", "Its Eu has a moment of about 6 μB, which marks it as trivalent, or nearly so. The real trivalent ion has no moment in its ground state, since its orbital moment, which is left out here, cancels its spin. r²SCAN+rVV10 also puts its one empty majority-spin 4f level at or just above the Fermi level, which closes any real gap or makes it far too narrow.", "The magnetic order is undecided, since the lowest states are too close to rank with confidence. One of them has opposed spins and no net moment, and the values are for another. The spins lie 9.8 Å or more apart and hardly couple, so they would be paramagnetic at all but the lowest temperatures.", "This is the lowest state found from nine collinear starts. The list's distances and energies, per Eu, are from rougher runs with fewer k-points, on one structure close to the final one. With the two compared states relaxed and with the full k-points, the best other state lies within 0.1 meV per Eu of it.", "The starting structure's symmetry leaves electrons in a partly filled degenerate level, so strains that split it were tried too, and led to this state.", "Parallel spins gain 121 meV per Eu on leaving the crystal's symmetry, under which the electrons share a degenerate level's orbitals equally. That comes from filling some of those orbitals rather than others, together with the distortion, and mostly from the filling if the atoms hardly move.", "Spin–orbit coupling, which the search of orders leaves out, splits an f shell's levels by itself, so the real crystal may gain nothing by distorting."]}}